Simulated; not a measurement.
{"formula": "MoO3", "space_group": "Pna2_1", "property": "second-order optical susceptibility", "method": {"name": "r²SCAN perturbation theory to third order, for the electrons at low frequency with the ions held", "program": "The DFT code, with our own scripts for the figures over directions", "known_error": "In our tests on 17 crystals with gaps over 1.5 eV in r²SCAN, a main entry was typically 15% from the one measured with infrared light and at worst 3 times it, in NaNO₂, and small entries were far rougher."}, "notes": ["The response has local fields but no excitons, and keeps r²SCAN's own gap, which is about 2.3 eV on its k-mesh, though a mesh can miss the band edges.", "d is half of χ⁽²⁾, in Voigt's notation with x, y and z along a, b and c. Symmetry, and Kleinman's at low frequency, gives the entries that aren't listed, and all change sign in the inverted crystal.", "A powder's d is Kurtz and Perry's root mean square over orientations, which ignores phase matching. The largest d is a size, without its sign.", "Miller's ratio is the powder's d over the cube of the mean linear susceptibility.", "The remaining notes are on the crystal's structure and ground state.", "The gap in r²SCAN is typically 20 to 30% too narrow, by our tests."], "values": {"powder_d_pm_per_V": 4.66, "largest_d_with_pump_and_harmonic_polarised_alike_pm_per_V": 11.4, "light_polarised_for_that_d": "along c", "d_pm_per_V": {"d33": -11.4, "d32": 2.07, "d31": 0.61}, "refractive_indices_for_light_polarised": {"along a": 2.087, "along b": 2.219, "along c": 2.573}, "miller_ratio_pm_per_V": 0.059}, "measured": ["Measured on MoO3 (Pnma): refractive index 2.3."], "structure": {"cell": {"a": 5.587, "b": 5.423, "c": 7.163}, "sites": [["Mo", "4a", 0.0834, 0.006, 0], ["O", "4a", 0.0083, 0.9309, 0.2479], ["O", "4a", 0.1987, 0.2867, 0.4594], ["O", "4a", 0.2488, 0.271, 0.0362]], "relaxed_in": "r²SCAN", "starting_structure": "a calculated one from the Materials Project"}, "ground_state": {"method": "r²SCAN", "program": "dft", "energy_above_hull_meV_per_atom": 0, "magnetic_order": "none"}, "notes_on_the_results": {"notes": ["The remaining notes are on the crystal's structure and ground state.", "The crystal's relaxation began in space group Pc with 16 atoms in the primitive cell, and ended within 0.03 Å of the higher symmetry of space group Pna2_1."]}, "run_times": {"this_property": ["r²SCAN DFPT Raman tensors and χ⁽²⁾ with their ground state (16 atoms, 80 k-points, 100-point k-mesh for the density and further k-points of its own for the field's response): 2.5 min on 16 vCPUs (AMD EPYC)."]}}